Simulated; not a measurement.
{"formula": "Rb2CuInCl6", "space_group": "Fm-3m", "property": "spin–orbit splittings at the band edges", "method": {"name": "r²SCAN with spin–orbit coupling", "program": "dft", "known_error": "In our tests on 11 semiconductors with no atom heavier than tellurium, r²SCAN's split-off energies were typically 5% under the measured ones (in Carrier and Wei, arXiv:cond-mat/0403409), while its gaps are usually too narrow, and its spin splittings have had only one test against measurement (Sakano et al., arXiv:1205.3005)."}, "notes": ["The bands, and so the gap, were made self-consistent with spin–orbit coupling, with no atom moved.", "The crystal has an inversion, which with time reversal keeps every level twofold, so no band's spins are split.", "The remaining notes are on the crystal's structure and ground state.", "r²SCAN binds monovalent Cu in halides too weakly against divalent Cu and the metal, by 0.3 to 0.5 eV for each Cu atom in our tests against measurement. So it makes the real CuCl, CuBr and CuI unstable, and halides with less Cu too stable.", "r²SCAN+rVV10 puts Cu's and Ag's filled d levels too high, so such a compound's gap is typically 1 to 2 eV too narrow, and can close."], "structure": {"cell": {"a": 10.024}, "sites": [["Rb", "8c", 0.25, 0.25, 0.25], ["Cu", "4a", 0, 0, 0], ["In", "4b", 0.5, 0.5, 0.5], ["Cl", "24e", 0.2471, 0, 0]], "relaxed_in": "r²SCAN+rVV10", "starting_structure": "a calculated one from the Open Quantum Materials Database"}, "values": {"r²SCAN_gap_without_the_coupling_eV": 0.11, "r²SCAN_gap_with_the_coupling_eV": 0.11, "valence_top_at": "Γ", "conduction_bottom_at": "Γ", "valence_spin_splitting_meV": 0, "valence_spin_splitting_coefficient_α_eV_Å": 0, "conduction_spin_splitting_meV": 0, "conduction_spin_splitting_coefficient_α_eV_Å": 0}, "ground_state": {"method": "r²SCAN+rVV10", "program": "dft", "energy_above_hull_meV_per_atom": 13, "magnetic_order": "none"}, "notes_on_the_results": {"notes": ["Without the coupling, neither edge is a threefold level that lies clear of the other bands, so no split-off energy is given."]}, "run_times": {"this_property": ["r²SCAN single point, 2 runs (10 atoms): 10 s (4×4×4 k-mesh) and 12 s (6×6×6 k-mesh) on 4 vCPUs (Intel Xeon).", "r²SCAN single point with band energies, 2 runs (10 atoms, 5×5×5 k-mesh): 8 s (bands at 2 k-points) and 20 s (bands at 32 k-points) on 4 vCPUs (Intel Xeon).", "r²SCAN+SOC single point with band energies (10 atoms, 4×4×4 k-mesh, with a search for the band edges over many further k-points): 15 s on 16 vCPUs (Intel Xeon).", "Together these used 7.3 vCPU-minutes."]}}